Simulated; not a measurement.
{"material": "Ba₀.₅Pb₀.₅Zr₀.₂₅Ti₀.₇₅O₃/K₀.₅Ag₀.₅SbO₃ on SrTiO₃(001)", "family": "junctions of perovskite oxides", "design": {"substrate": "SrTiO3", "face": "001", "first": "Ba0.5Pb0.5Zr0.25Ti0.75O3", "second": "K0.5Ag0.5SbO3"}, "junction": "Ba₀.₅Pb₀.₅Zr₀.₂₅Ti₀.₇₅O₃/K₀.₅Ag₀.₅SbO₃ on SrTiO₃(001)", "structure": "perovskite", "substrate": "SrTiO₃", "face": "(001)", "method": {"program": "dft", "version": "0.2.0 for most permittivities and relaxations of superlattices", "settings": "PAW at 520 eV. Each layer is relaxed in r²SCAN as a strained bulk crystal. Its band edges are those of a dielectric-dependent hybrid, which is PBE0 with its share of exact exchange set once to the inverse of the layer's electronic permittivity in r²SCAN. r²SCAN adds the shifts from a finer k-mesh and from spin–orbit coupling. The potentials at the atoms of an r²SCAN superlattice line up the two layers, whose middles are held while the interfaces relax, and the barriers are the mean of its two interfaces'."}, "check_against_measurements": {"summary": "The barrier for holes was compared with five measured junctions (Schafranek et al., 2011; Treske et al., 2015; Baniecki et al., 2017; Kim et al., 2019; Hoffmann et al., 2026), which are too few for a verdict. Two of the five are photoemission values that their authors think 0.3 and 0.4 eV too small, and two more junctions were left out since laboratories disagree. Its mean error was 0.58 eV in a value, more than the measured values' mean size of 0.34 eV, and 0.43 eV in a change between two junctions, which beats predicting no change (0.73 eV) only through one of the five. Two barriers calculated as 1.1 eV were measured as 0.16 and 0.30 eV, and one calculated as −0.54 eV as 0.15 eV. HSE06, which hadn't been chosen beforehand, did better on the same five, with 0.37 eV in a value and 0.16 eV in a change. The barrier for electrons did worse than predicting no change, with a mean error of 1.2 eV on six junctions, whose values were derived from valence offsets and gaps, or from tunnelling fits that their authors call underestimates (Kim et al., 2017 and 2019; Cho et al., 2021). Alloys and the gaps are unchecked.", "properties": {"barrier for holes": {"bar": "missed, with too few cases, an error in a change of 0.43 eV, against a bar of 0.35 and 0.73 for predicting no change, and an error in a value of 0.58 eV, against a bar of 0.17", "least_change_taken_as_resolved": "0.75 eV"}}, "failed": {"barrier for electrons": "an error in a change of 0.83 eV, against a bar of 0.13 and 0.27 for predicting no change"}}, "warnings": "An alloy is one small ordered cell, the interfaces are undoped, and the atoms don't vibrate. Whether a layer could be grown, or would relax its strain, separate or take another structure, is untested. Each bulk layer keeps a centre of inversion, so a ferroelectric is calculated unpolarised. The superlattice's free planes can polarise. In five junctions with a titanate, barring their moves in the plane changed the r²SCAN line-up by up to 0.05 eV. Relaxed in the DFT code's r²SCAN, eleven alloys' lattice constants lay from 0.1% below to 0.8% above the interpolated ones, so an alloy's strains can be out by that much. Two B cations in equal amounts are in rock-salt order, whose gap may be far from a random alloy's. The layers share an AO plane at one interface and a BO₂ plane at the other, and the barriers are the mean of the two. Those planes leave no charge even where the cations' valences differ, so any electron gas is left out.", "definitions": "The barrier for electrons is the second layer's conduction edge less the first's, and that for holes is the first's valence edge less the second's. Of the four methods, the last is the result, and the only one that the check against measurements speaks of. The substrate only sets the lattice in the plane. Strain is positive under tension, against a lattice that in an alloy is interpolated linearly between calculated ones.", "barriers_from_the_first_layer_into_the_second_eV": {"r²SCAN": {"electrons": -1.431, "holes": -0.091}, "HSE06": {"electrons": -1.935, "holes": 0.407}, "dielectric-dependent hybrid": {"electrons": -1.764, "holes": 0.395}, "that hybrid with spin–orbit coupling": {"electrons": -1.737, "holes": 0.352}}, "calculated_alignment": "staggered (type II)", "layers": [{"material": "Ba₀.₅Pb₀.₅Zr₀.₂₅Ti₀.₇₅O₃", "is_an_ordered_model_of_an_alloy": true, "strains_along_the_cell_vectors_in_the_plane_percent": [-2.73, -2.73], "principal_strains_in_the_plane_percent": [-2.73, -2.73], "strain_along_the_growth_percent": 2.6, "mean_bonds_A": {"Zr–O": 2.072, "Ti–O": 1.97}, "mean_B_O_B_angles_degrees": {"in the plane": 170.5, "across the plane": 179.7}, "electronic_permittivity_r2scan": 6.28, "share_of_exact_exchange": 0.159, "orbitals_of_the_edges_r2scan": {"valence": {"O 2p": 0.755, "Pb 6s": 0.242}, "conduction": {"Ti 3d": 0.999}}, "gap_eV": {"r²SCAN": 1.755, "HSE06": 2.553, "dielectric-dependent hybrid": 2.575, "that hybrid with spin–orbit coupling": 2.55}, "structure_before_relaxing_A": {"symbols": ["O", "O", "O", "O", "O", "O", "O", "O", "O", "O", "O", "O", "Zr", "Ti", "Ti", "Ti", "Ba", "Pb", "Ba", "Pb"], "cell": [[5.524, 0.0, 0.0], [0.0, 5.524, 0.0], [0.0, 0.0, 8.165458]], "positions": [[1.2429, 1.5191, -0.204145], [4.0049, 1.2429, 0.204145], [1.5191, 4.2811, -0.204145], [4.2811, 4.0049, 0.204145], [0.276189, 0.0, 2.041364], [2.485811, 2.762, 2.041364], [1.2429, 1.5191, 4.286874], [4.0049, 1.2429, 3.878584], [1.5191, 4.2811, 4.286874], [4.2811, 4.0049, 3.878584], [-0.276189, 0.0, 6.124093], [3.038189, 2.762, 6.124093], [0.0, 0.0, 0.0], [2.762, 2.762, 0.0], [0.0, 0.0, 4.082729], [2.762, 2.762, 4.082729], [2.762, 0.0, 2.041364], [0.0, 2.762, 2.041364], [2.762, 0.0, 6.124093], [0.0, 2.762, 6.124093]]}, "structure_after_relaxing_A": {"symbols": ["O", "O", "O", "O", "O", "O", "O", "O", "O", "O", "O", "O", "Zr", "Ti", "Ti", "Ti", "Ba", "Pb", "Ba", "Pb"], "cell": [[5.524, 0.0, 0.0], [0.0, 5.524, 0.0], [0.000304, -0.001308, 8.239661]], "positions": [[1.226374, 1.63128, 8.235833], [3.898384, 1.23442, 0.000992], [1.62592, 4.288272, 8.238669], [4.29793, 3.891412, 0.003829], [0.002981, 0.002149, 2.132491], [2.753952, 2.760305, 2.095666], [1.403794, 1.357218, 4.122524], [4.18342, 1.420094, 4.118799], [1.340884, 4.102598, 4.120863], [4.12051, 4.165474, 4.117137], [5.521323, -0.003457, 6.10717], [2.770352, 2.762387, 6.143995], [-0.0, 0.0, -0.0], [2.762, 2.762, -0.0], [0.000152, -0.000654, 4.119831], [2.762152, 2.761346, 4.119831], [2.763751, -0.001232, 2.11807], [0.00915, 2.76004, 2.136034], [2.760553, -7.6e-05, 6.121591], [-0.008846, 2.762652, 6.103628]]}}, {"material": "K₀.₅Ag₀.₅SbO₃", "is_an_ordered_model_of_an_alloy": true, "strains_along_the_cell_vectors_in_the_plane_percent": [-0.72, -0.72], "principal_strains_in_the_plane_percent": [-0.72, -0.72], "strain_along_the_growth_percent": 0.68, "mean_bonds_A": {"Sb–O": 1.99}, "mean_B_O_B_angles_degrees": {"in the plane": 161.0, "across the plane": 161.2}, "electronic_permittivity_r2scan": 5.4, "share_of_exact_exchange": 0.185, "orbitals_of_the_edges_r2scan": {"valence": {"O 2p": 0.385, "Ag 4d": 0.606}, "conduction": {"O 2s": 0.141, "O 2p": 0.477, "Sb 5s": 0.244, "K 4s": 0.026, "Ag 5s": 0.036, "Ag 4d": 0.074}}, "gap_eV": {"r²SCAN": 0.233, "HSE06": 1.025, "dielectric-dependent hybrid": 1.206, "that hybrid with spin–orbit coupling": 1.165}, "structure_before_relaxing_A": {"symbols": ["O", "O", "O", "O", "O", "O", "O", "O", "O", "O", "O", "O", "Sb", "Sb", "Sb", "Sb", "K", "Ag", "K", "Ag"], "cell": [[5.524, 0.0, 0.0], [0.0, 5.524, 0.0], [0.0, 0.0, 7.902135]], "positions": [[1.2429, 1.5191, -0.197571], [4.0049, 1.2429, 0.197571], [1.5191, 4.2811, -0.197571], [4.2811, 4.0049, 0.197571], [0.276176, 0.0, 1.975534], [2.485824, 2.762, 1.975534], [1.2429, 1.5191, 4.148638], [4.0049, 1.2429, 3.753497], [1.5191, 4.2811, 4.148638], [4.2811, 4.0049, 3.753497], [-0.276176, 0.0, 5.926601], [3.038176, 2.762, 5.926601], [0.0, 0.0, 0.0], [2.762, 2.762, 0.0], [0.0, 0.0, 3.951067], [2.762, 2.762, 3.951067], [2.762, 0.0, 1.975534], [0.0, 2.762, 1.975534], [2.762, 0.0, 5.926601], [0.0, 2.762, 5.926601]]}, "structure_after_relaxing_A": {"symbols": ["O", "O", "O", "O", "O", "O", "O", "O", "O", "O", "O", "O", "Sb", "Sb", "Sb", "Sb", "K", "Ag", "K", "Ag"], "cell": [[5.524, 0.0, 0.0], [0.0, 5.524, 0.0], [0.0, 0.0, 7.92174]], "positions": [[1.207952, 1.553933, 7.597639], [3.967414, 1.205408, 0.000105], [1.556586, 4.318592, 7.921635], [4.316048, 3.970067, 0.324101], [0.155321, 0.288521, 1.980435], [2.473607, 2.607312, 1.980435], [1.207952, 1.553933, 4.284971], [3.967414, 1.205408, 3.960765], [1.556586, 4.318592, 3.960975], [4.316048, 3.970067, 3.636769], [5.368679, -0.288521, 5.941305], [3.050393, 2.916688, 5.941305], [0.0, 0.0, -0.0], [2.762, 2.762, -0.0], [0.0, 0.0, 3.96087], [2.762, 2.762, 3.96087], [2.800369, -0.038326, 1.980435], [0.030303, 2.732114, 1.980435], [2.723631, 0.038326, 5.941305], [-0.030303, 2.791886, 5.941305]]}}], "superlattice": {"thicknesses_A": {"Ba₀.₅Pb₀.₅Zr₀.₂₅Ti₀.₇₅O₃": 22.7, "K₀.₅Ag₀.₅SbO₃": 25.7}, "atoms_held": [1, 3, 6, 8, 11, 14, 17, 20, 23, 26, 29, 31, 34, 36, 39, 42, 45, 48, 51, 53, 56, 59, 63, 66, 70, 73, 76, 79, 82, 85, 89, 92, 95, 98, 102, 105, 108, 111, 115, 118], "structure_before_relaxing_A": {"symbols": ["O", "O", "O", "O", "O", "O", "O", "O", "O", "O", "O", "O", "O", "O", "O", "O", "O", "O", "O", "O", "O", "O", "O", "O", "O", "O", "O", "O", "O", "O", "O", "O", "O", "Zr", "Zr", "Zr", "Ti", "Ti", "Ti", "Ti", "Ti", "Ti", "Ti", "Ti", "Ba", "Ba", "Ba", "Pb", "Pb", "Pb", "Ba", "Ba", "Pb", "Pb", "Pb", "O", "O", "O", "O", "O", "O", "O", "O", "O", "O", "O", "O", "O", "O", "O", "O", "O", "O", "O", "O", "O", "O", "O", "O", "O", "O", "O", "O", "O", "O", "O", "O", "O", "O", "O", "O", "O", "O", "O", "Sb", "Sb", "Sb", "Sb", "Sb", "Sb", "Sb", "Sb", "Sb", "Sb", "Sb", "Sb", "Sb", "K", "K", "K", "Ag", "Ag", "Ag", "K", "K", "K", "K", "Ag", "Ag", "Ag"], "cell": [[5.524, 0.0, 0.0], [0.0, 5.524, 0.0], [0.000836, -0.003597, 48.404723]], "positions": [[1.226906, 1.628991, 48.400895], [1.226374, 1.63128, 8.235833], [1.226678, 1.629972, 16.475494], [3.898688, 1.233112, 8.240653], [3.898992, 1.231804, 16.480314], [1.626452, 4.285983, 48.403731], [1.62592, 4.288272, 8.238669], [1.626224, 4.286964, 16.47833], [4.298234, 3.890104, 8.24349], [4.298538, 3.888796, 16.483151], [0.002981, 0.002149, 2.132491], [0.003285, 0.000841, 10.372152], [0.003589, -0.000467, 18.611813], [2.753952, 2.760305, 2.095666], [2.754256, 2.758997, 10.335327], [2.75456, 2.757689, 18.574988], [1.403794, 1.357218, 4.122524], [1.404098, 1.35591, 12.362185], [1.404402, 1.354602, 20.601846], [4.18342, 1.420094, 4.118799], [4.183724, 1.418786, 12.35846], [4.184028, 1.417478, 20.598121], [1.340884, 4.102598, 4.120863], [1.341188, 4.10129, 12.360524], [1.341492, 4.099982, 20.600185], [4.12051, 4.165474, 4.117137], [4.120814, 4.164166, 12.356798], [4.121118, 4.162858, 20.596459], [5.521323, 5.520543, 6.10717], [5.521627, 5.519235, 14.346831], [2.770352, 2.762387, 6.143995], [2.770656, 2.761079, 14.383656], [2.77096, 2.759771, 22.623317], [0.0, 0.0, -0.0], [0.000304, 5.522692, 8.239661], [0.000608, 5.521384, 16.479322], [2.762304, 2.760692, 8.239661], [2.762608, 2.759384, 16.479322], [0.000152, 5.523346, 4.119831], [0.000456, 5.522038, 12.359492], [0.00076, 5.52073, 20.599153], [2.762152, 2.761346, 4.119831], [2.762456, 2.760038, 12.359492], [2.76276, 2.75873, 20.599153], [2.763751, 5.522768, 2.11807], [2.764055, 5.52146, 10.357731], [2.764359, 5.520152, 18.597392], [0.00915, 2.76004, 2.136034], [0.009454, 2.758732, 10.375695], [0.009758, 2.757424, 18.615356], [2.760553, -7.6e-05, 6.121591], [2.760857, 5.522616, 14.361252], [5.515154, 2.762652, 6.103628], [5.515458, 2.761344, 14.343289], [5.515762, 2.760036, 22.58295], [1.208788, 1.550336, 24.315402], [1.208788, 1.550336, 32.237142], [1.208788, 1.550336, 40.158882], [3.96825, 1.201811, 24.639608], [3.96825, 1.201811, 32.561348], [3.96825, 1.201811, 40.483088], [3.967414, 1.205408, 0.000105], [1.557422, 4.314995, 24.639398], [1.557422, 4.314995, 32.561138], [1.557422, 4.314995, 40.482878], [4.316884, 3.96647, 24.963604], [4.316884, 3.96647, 32.885344], [4.316884, 3.96647, 40.807084], [4.316048, 3.970067, 0.324101], [0.156157, 0.284924, 26.619938], [0.156157, 0.284924, 34.541678], [0.156157, 0.284924, 42.463418], [2.474443, 2.603715, 26.619938], [2.474443, 2.603715, 34.541678], [2.474443, 2.603715, 42.463418], [1.208788, 1.550336, 28.924474], [1.208788, 1.550336, 36.846214], [1.208788, 1.550336, 44.767954], [3.96825, 1.201811, 28.600268], [3.96825, 1.201811, 36.522008], [3.96825, 1.201811, 44.443748], [1.557422, 4.314995, 28.600478], [1.557422, 4.314995, 36.522218], [1.557422, 4.314995, 44.443958], [4.316884, 3.96647, 28.276272], [4.316884, 3.96647, 36.198012], [4.316884, 3.96647, 44.119752], [5.369515, 5.231882, 22.659068], [5.369515, 5.231882, 30.580808], [5.369515, 5.231882, 38.502548], [5.369515, 5.231882, 46.424288], [3.051229, 2.913091, 30.580808], [3.051229, 2.913091, 38.502548], [3.051229, 2.913091, 46.424288], [0.000836, 5.520403, 24.639503], [0.000836, 5.520403, 32.561243], [0.000836, 5.520403, 40.482983], [2.762836, 2.758403, 24.639503], [2.762836, 2.758403, 32.561243], [2.762836, 2.758403, 40.482983], [2.762, 2.762, 0.0], [0.000836, 5.520403, 28.600373], [0.000836, 5.520403, 36.522113], [0.000836, 5.520403, 44.443853], [2.762836, 2.758403, 28.600373], [2.762836, 2.758403, 36.522113], [2.762836, 2.758403, 44.443853], [2.801205, 5.482077, 26.619938], [2.801205, 5.482077, 34.541678], [2.801205, 5.482077, 42.463418], [0.031139, 2.728517, 26.619938], [0.031139, 2.728517, 34.541678], [0.031139, 2.728517, 42.463418], [2.724467, 0.034729, 22.659068], [2.724467, 0.034729, 30.580808], [2.724467, 0.034729, 38.502548], [2.724467, 0.034729, 46.424288], [5.494533, 2.788289, 30.580808], [5.494533, 2.788289, 38.502548], [5.494533, 2.788289, 46.424288]]}, "structure_after_relaxing_A": {"symbols": ["O", "O", "O", "O", "O", "O", "O", "O", "O", "O", "O", "O", "O", "O", "O", "O", "O", "O", "O", "O", "O", "O", "O", "O", "O", "O", "O", "O", "O", "O", "O", "O", "O", "Zr", "Zr", "Zr", "Ti", "Ti", "Ti", "Ti", "Ti", "Ti", "Ti", "Ti", "Ba", "Ba", "Ba", "Pb", "Pb", "Pb", "Ba", "Ba", "Pb", "Pb", "Pb", "O", "O", "O", "O", "O", "O", "O", "O", "O", "O", "O", "O", "O", "O", "O", "O", "O", "O", "O", "O", "O", "O", "O", "O", "O", "O", "O", "O", "O", "O", "O", "O", "O", "O", "O", "O", "O", "O", "O", "Sb", "Sb", "Sb", "Sb", "Sb", "Sb", "Sb", "Sb", "Sb", "Sb", "Sb", "Sb", "Sb", "K", "K", "K", "Ag", "Ag", "Ag", "K", "K", "K", "K", "Ag", "Ag", "Ag"], "cell": [[5.524, 0.0, 0.0], [0.0, 5.524, 0.0], [0.000836, -0.003597, 48.404723]], "positions": [[1.206561, 1.647188, 48.328815], [1.226374, 1.63128, 8.235833], [1.263127, 1.599592, 16.433115], [3.898688, 1.233112, 8.240653], [3.915468, 1.246238, 16.48366], [1.612678, 4.322978, 48.477531], [1.62592, 4.288272, 8.238669], [1.629231, 4.27607, 16.4789], [4.298234, 3.890104, 8.24349], [4.295611, 3.889559, 16.455462], [0.049202, 0.116691, 2.17871], [0.003285, 0.000841, 10.372152], [-0.003741, -0.018093, 18.619791], [2.617847, 2.724426, 2.092002], [2.754256, 2.758997, 10.335327], [2.83152, 2.753326, 18.615941], [1.377002, 1.422585, 4.191367], [1.404098, 1.35591, 12.362185], [1.411404, 1.368665, 20.621273], [4.147001, 1.450198, 4.145878], [4.183724, 1.418786, 12.35846], [4.214571, 1.390897, 20.600357], [1.349788, 4.153978, 4.160713], [1.341188, 4.10129, 12.360524], [1.397238, 4.113875, 20.594703], [4.110509, 4.190618, 4.125551], [4.120814, 4.164166, 12.356798], [4.212245, 4.105965, 20.551933], [5.515996, 5.600345, 6.125131], [5.521627, 5.519235, 14.346831], [2.748724, 2.765063, 6.159394], [2.770656, 2.761079, 14.383656], [2.91585, 2.826244, 22.655725], [-0.012277, -0.00303, -0.080247], [0.000304, 5.522692, 8.239661], [-0.007318, 5.524491, 16.512147], [2.762304, 2.760692, 8.239661], [2.741852, 2.760693, 16.40043], [0.021639, 5.459299, 4.103473], [0.000456, 5.522038, 12.359492], [-0.061519, 5.538902, 20.643314], [2.790502, 2.718101, 4.201295], [2.762456, 2.760038, 12.359492], [2.658215, 2.771632, 20.551503], [2.784675, 5.506061, 2.173023], [2.764055, 5.52146, 10.357731], [2.731185, 5.531332, 18.61884], [0.085152, 2.669607, 2.191562], [0.009454, 2.758732, 10.375695], [-0.172749, 2.797191, 18.648279], [2.771906, -0.017792, 6.140525], [2.760857, 5.522616, 14.361252], [5.573293, 2.671289, 6.123317], [5.515458, 2.761344, 14.343289], [5.407859, 2.800935, 22.453324], [1.225699, 1.529474, 24.422348], [1.208788, 1.550336, 32.237142], [1.213759, 1.547366, 40.142434], [3.990909, 1.197826, 24.59419], [3.96825, 1.201811, 32.561348], [3.974671, 1.210202, 40.471502], [3.917321, 1.248577, 0.107038], [1.561567, 4.30071, 24.592163], [1.557422, 4.314995, 32.561138], [1.551507, 4.312962, 40.467889], [4.360377, 3.925441, 24.843081], [4.316884, 3.96647, 32.885344], [4.311976, 3.975773, 40.794649], [4.283014, 3.952028, 0.282582], [0.13964, 0.242024, 26.618662], [0.156157, 0.284924, 34.541678], [0.165252, 0.29149, 42.432169], [2.517136, 2.622925, 26.611105], [2.474443, 2.603715, 34.541678], [2.46803, 2.6074, 42.441083], [1.205582, 1.554225, 28.904349], [1.208788, 1.550336, 36.846214], [1.199229, 1.575893, 44.733074], [3.963964, 1.185753, 28.592669], [3.96825, 1.201811, 36.522008], [3.958256, 1.206302, 44.405064], [1.574037, 4.319387, 28.593357], [1.557422, 4.314995, 36.522218], [1.572558, 4.332004, 44.423887], [4.334224, 3.949413, 28.277929], [4.316884, 3.96647, 36.198012], [4.323001, 3.961016, 44.092869], [5.457222, 5.407756, 22.651111], [5.374748, 5.232088, 30.579004], [5.369515, 5.231882, 38.502548], [5.395498, 5.319839, 46.322345], [3.051282, 2.908146, 30.578161], [3.051229, 2.913091, 38.502548], [3.023939, 2.893301, 46.409352], [0.017673, 5.516071, 24.637669], [0.000836, 5.520403, 32.561243], [0.000959, 5.523257, 40.464685], [2.761525, 2.742485, 24.623241], [2.762836, 2.758403, 32.561243], [2.761694, 2.760769, 40.474875], [2.770663, 2.788756, 0.010138], [0.005382, 5.512605, 28.598651], [0.000836, 5.520403, 36.522113], [0.001117, 5.527606, 44.38557], [2.770616, 2.754155, 28.595191], [2.762836, 2.758403, 36.522113], [2.7651, 2.767872, 44.419906], [2.811209, 5.473207, 26.587314], [2.801205, 5.482077, 34.541678], [2.801775, 5.485531, 42.438078], [0.039878, 2.719546, 26.62062], [0.031139, 2.728517, 34.541678], [0.033399, 2.73801, 42.435414], [2.729316, 0.01878, 22.52107], [2.724537, 0.035001, 30.580064], [2.724467, 0.034729, 38.502548], [2.72047, 0.062881, 46.413395], [5.497732, 2.784477, 30.579173], [5.494533, 2.788289, 38.502548], [5.501293, 2.78834, 46.408266]]}}, "run_times": ["r²SCAN relaxation of a strained layer in the DFT code, 4 runs (20 atoms): 31 to 59 s each on 16 vCPUs (AMD EPYC, Intel Xeon).", "r²SCAN bands and permittivity of a strained layer in the DFT code, 2 runs (20 atoms): 92 to 135 s each on 16 vCPUs (AMD EPYC, Intel Xeon).", "r²SCAN, HSE06, dielectric-dependent hybrid and spin–orbit levels of a strained layer in the DFT code, 2 runs (20 atoms): 170 to 182 s each on 16 vCPUs (AMD EPYC, Intel Xeon).", "r²SCAN relaxation of the superlattice (120 atoms): 527 s on 16 vCPUs (Intel Xeon)."]}